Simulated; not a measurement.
{"formula": "NiIrSn2", "space_group": "Pmma", "property": "electric field gradients and quadrupole couplings", "method": {"name": "r²SCAN", "program": "our DFT code", "known_error": "These runs use's own PAW data, which differ from the ground state's."}, "notes": ["The gradients are for atoms at rest. Vzz is the tensor's principal value of largest size. A coupling is the size of eQVzz/h, for the isotope's tabulated quadrupole moment Q (Stone, IAEA, INDC(NDS)-0833, 2021). A site's number counts its element's sites in the structure's order.", "Spin–orbit coupling is left out, which can move the gradients at and beside Ir and Sn. In our tests it moved some heavy elements' by next to nothing, and Bi's in Bi₂Se₃ by over half."], "caution": "Some of these results are doubtful; see the notes after them.", "structure": {"cell": {"a": 5.462, "b": 3.942, "c": 6.836}, "sites": [["Ni", "2a", 0, 0, 0], ["Ir", "2d", 0, 0.5, 0.5], ["Sn", "2e", 0.25, 0, 0.3226], ["Sn", "2f", 0.25, 0.5, 0.8414]], "relaxed_in": "r²SCAN", "starting_structure": "a guess, made by putting other elements into a known structure and scaling its cell"}, "values": {"sites": {"Ni": {"Vzz_1e21_V_per_m2": -2.55, "asymmetry": 0.08, "isotope": "61Ni", "quadrupole_coupling_size_MHz": 10.0, "highest_NQR_line_MHz": 5.01}, "Ir": {"Vzz_1e21_V_per_m2": -36.3, "asymmetry": 0.1, "Vzz_axis": "along a (towards a neighbouring Ir)", "isotope": "191Ir", "quadrupole_coupling_size_MHz": 717, "highest_NQR_line_MHz": 359}, "Sn1": {"Vzz_1e21_V_per_m2": 6.3, "asymmetry": 0.47}, "Sn2": {"Vzz_1e21_V_per_m2": -5.71, "asymmetry": 0.98}}}, "ground_state": {"method": "r²SCAN", "program": "our DFT code", "energy_above_hull_meV_per_atom": 64, "magnetic_order": "none"}, "notes_on_the_results": {"notes": ["Among the atoms of Ir, Vzz lies along 2 different directions.", "By Löwdin's projections in our DFT code, Ir's d orbitals hold 8.20 electrons, and dxy + dx²−y² − (dxz + dyz)/2 − dz² is +0.16, with z along the axis of Vzz. These counts move charge from anions to cations, so they compare only between sites with like neighbours, and to about 0.03 electron. A positive imbalance makes Vzz more positive, but uneven p orbitals, which aren't counted, often outweigh it.", "The gradient at Ir is less sure than the known error says.", "The gradient at Ni is less sure than the known error says. In our repeats of gradients over 0.3 × 10²¹ V/m² that passed our other checks, our DFT code's and VASP's sizes differed by over a quarter at 17 of 48 sites of Ni, against 4% of the sites of most other elements.", "At Ni, Sn1 and Sn2, a coarser mesh of k-points may change the gradient by up to a quarter, or by 0.04 × 10²¹ V/m² where it is small.", "Where the asymmetry is near 1, Vzz's sign and axis say little.", "The remaining notes are on the crystal's structure and ground state.", "The crystal's relaxation began in space group Pmc2_1 with 8 atoms in the primitive cell, and ended within 0.03 Å of the higher symmetry of space group Pmma.", "The crystal lies 64 meV per atom above another structure of this formula, one built by analogy with a form of NiIrGe₂, in space group Pnnm."]}, "run_times": {"this_property": ["Our DFT code, r²SCAN single point with electric field gradients (8 atoms, 2,640 k-points): 2.9 min on 4 vCPUs (Intel Xeon).", "Our DFT code, r²SCAN single point with electric field gradients on a coarser k-mesh as a check (8 atoms, 1,280 k-points): 1.8 min on 4 vCPUs (Intel Xeon).", "Our DFT code, r²SCAN single point (8 atoms, 600 k-points): 66 s on 4 vCPUs (Intel Xeon).", "Together these used 23 vCPU-minutes."]}}